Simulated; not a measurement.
{"formula": "ZrTaMo", "space_group": "Imma", "property": "plasma frequency and Fermi velocity", "method": {"name": "r²SCAN", "program": "The DFT code and BoltzTraP2 26.3.1", "known_error": "In our tests on 28 metals, its plasma frequencies missed the measured ones by 13% in the median and were mostly too high, most of all in the magnets Fe and FeSn, at 1.7 and 2.6 times the measured."}, "notes": ["BoltzTraP2 interpolated the bands from 729 irreducible k-points. The sums over the Fermi surface are at 300 K, without spin–orbit coupling. The plasma frequency is Drude's, unscreened. All electrons are taken to have one mean free path λ, which isn't calculated. Correlations that make electrons heavier are left out."], "structure": {"cell": {"a": 5.313, "b": 5.644, "c": 7.679}, "sites": [["Zr", "4e", 0, 0.25, 0.6237], ["Ta", "4a", 0, 0, 0], ["Mo", "4c", 0.25, 0.25, 0.25]], "relaxed_in": "r²SCAN", "starting_structure": "a calculated one from the Alexandria database"}, "values": {"plasma_frequency_eV": 4.32, "rms_fermi_velocity_1e5_m_per_s": 3.65, "resistivity_times_mean_free_path_1e-16_ohm_m2": 10.8, "lowest_plasma_frequency_eV": 3.8, "highest_plasma_frequency_eV": 5.11, "resistivity_times_mean_free_path_along_best_axis_1e-16_ohm_m2": 8.34, "resistivity_times_mean_free_path_along_worst_axis_1e-16_ohm_m2": 13.2}, "ground_state": {"method": "r²SCAN", "program": "dft", "energy_above_hull_meV_per_atom": 30, "magnetic_order": "none"}, "notes_on_the_results": {"notes": ["The plasma frequency is 5.11 eV along a, 3.91 along c and 3.80 along b, with a root mean square of 4.32. On their own k-mesh, these sums have 1.03 states per eV and atom at the Fermi level.", "The resistivity times λ is 8.34 × 10⁻¹⁶ Ω m² along a, 12.0 along c and 13.2 along b, with a harmonic mean of 10.8."]}, "run_times": {"this_property": ["r²SCAN single point with band energies, 2 runs (6 atoms, 384 k-points): 15 s (bands at 106 k-points) and 17 s (bands at 268 k-points) on 4 vCPUs (AMD EPYC).", "r²SCAN single point with band energies, 3 runs (6 atoms, 384 k-points): from 9 s (bands at 320 k-points) to 12 s (bands at 729 k-points) on 16 vCPUs (AMD EPYC), summing to 32 s.", "BoltzTraP2, band interpolation and Boltzmann transport, 3 runs (6 atoms, 8 bands): from 7 s (106 irreducible k-points) to 10 s (729 irreducible k-points) on 4 vCPUs (AMD EPYC), summing to 24 s.", "Together these used 12 vCPU-minutes."]}}